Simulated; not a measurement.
{"formula": "Cu2SiS3", "space_group": "Cc", "property": "Seebeck coefficient against doping and temperature", "of": {"carriers": "holes"}, "method": {"name": "Boltzmann equation at a constant relaxation time, on r²SCAN's bands with spin–orbit coupling", "program": "The DFT code and BoltzTraP2 26.3.1", "known_error": "In our tests on 18 doped crystals with gaps under 1 eV in r²SCAN, it missed 76 measured coefficients by 24 μV/K in the median, and nine in ten by under 100."}, "notes": ["BoltzTraP2 interpolated the bands from 473 k-points that symmetry leaves distinct, and misses further points near the edges by about 1 meV.", "Each mass is that of one parabolic band with as many holes and the same conductivity or Seebeck coefficient. Those are of the holes alone, and count the undoped crystal's own among them.", "The values without an axis are for grains of all orientations side by side. In so low a symmetry the axes are the conductivity's principal ones, which are found anew at each doping and temperature.", "While one sign of carrier conducts, the coefficient depends on how the relaxation time changes with energy, and not on its length. The second set of values has scattering in proportion to the density of states, which in doped crystals missed measurements by more, nearly always falling short, and sometimes had the wrong sign.", "Doping only moves the Fermi level in the static crystal's bands, which is crude at 10²¹ per cm³. Phonon drag and polarons are left out, and whether the crystal can be so doped or so heated isn't calculated.", "The remaining notes are on the crystal's structure and ground state.", "A crystal with this formula and space group has been made, but this one began from another, predicted structure, and needn't have the same arrangement of atoms.", "r²SCAN puts Cu's and Ag's filled d levels too high, so such a compound's gap is typically 0.6 to 1.1 eV too narrow, and can close."], "caution": "Some of these results are doubtful; see the notes after them.", "structure": {"cell": {"a": 10.975, "b": 6.319, "c": 7.01, "beta": 120.54}, "sites": [["Cu", "4a", 0, 0.0807, 0], ["Cu", "4a", 0.1671, 0.4139, 0.5263], ["Si", "4a", 0.3163, 0.0831, 0.9914], ["S", "4a", 0.1274, 0.0865, 0.3744], ["S", "4a", 0.2924, 0.4044, 0.9005], ["S", "4a", 0.4456, 0.0746, 0.3682]], "relaxed_in": "r²SCAN", "starting_structure": "a calculated one from the Alexandria database"}, "values": {"net_doping_per_cm3": [1e+18, 1e+19, 1e+20, 1e+21], "seebeck_coefficient_microvolt_per_K": {"300 K": [507, 312, 142, 74], "600 K": [642, 445, 260, 134], "900 K": [240, 522, 341, 177]}, "seebeck_coefficient_with_scattering_by_density_of_states_microvolt_per_K": {"300 K": [437, 242, 75, 11], "600 K": [542, 345, 158, 33], "900 K": [205, 409, 225, 69]}, "seebeck_coefficient_by_axis_microvolt_per_K": {"best conducting": {"300 K": [495, 299, 126, 60], "600 K": [613, 417, 232, 116], "900 K": [47, 489, 314, 160]}, "second": {"300 K": [526, 331, 160, 77], "600 K": [662, 466, 278, 140], "900 K": [610, 543, 353, 182]}, "third": {"300 K": [550, 355, 190, 95], "600 K": [708, 511, 322, 158], "900 K": [398, 572, 384, 200]}}, "conductivity_over_relaxation_time_1e18_per_ohm_m_s": {"300 K": [0.028, 0.28, 2.4, 15], "600 K": [0.02, 0.2, 1.9, 14], "900 K": [0.028, 0.15, 1.5, 12]}, "conductivity_over_relaxation_time_by_axis_1e18_per_ohm_m_s": {"best conducting": {"300 K": [0.057, 0.56, 4.5, 20], "600 K": [0.034, 0.34, 3.0, 19], "900 K": [0.05, 0.23, 2.2, 16]}, "second": {"300 K": [0.02, 0.2, 1.8, 14], "600 K": [0.016, 0.16, 1.6, 13], "900 K": [0.019, 0.14, 1.3, 12]}, "third": {"300 K": [0.0083, 0.083, 0.85, 11], "600 K": [0.0094, 0.094, 0.96, 11], "900 K": [0.016, 0.096, 0.95, 9.5]}}, "undoped_seebeck_coefficient_microvolt_per_K": {"600 K": -271, "900 K": -241}, "undoped_seebeck_coefficient_with_scattering_by_density_of_states_microvolt_per_K": {"600 K": -100, "900 K": -216}, "undoped_seebeck_coefficient_by_axis_microvolt_per_K": {"best conducting": {"600 K": -431, "900 K": -412}, "second": {"600 K": -257, "900 K": -64}, "third": {"600 K": 487, "900 K": 427}}, "undoped_conductivity_over_relaxation_time_1e18_per_ohm_m_s": {"600 K": 0.00062, "900 K": 0.028}, "undoped_conductivity_over_relaxation_time_by_axis_1e18_per_ohm_m_s": {"best conducting": {"600 K": 0.0013, "900 K": 0.059}, "second": {"600 K": 0.0003, "900 K": 0.014}, "third": {"600 K": 0.00027, "900 K": 0.011}}, "undoped_carriers_of_each_sign_per_cm3": {"600 K": 1.1e+16, "900 K": 6.1e+17}, "fermi_level_below_the_valence_band_top_eV": {"300 K": [-0.09, -0.03, 0.05, 0.2], "600 K": [-0.25, -0.13, 0.0, 0.17], "900 K": [-0.43, -0.27, -0.09, 0.12]}, "conductivity_mass_in_electron_masses": {"300 K": [0.99, 1.0, 1.2, 1.9], "600 K": [1.4, 1.4, 1.5, 2.0], "900 K": [1.8, 1.9, 1.9, 2.3]}, "seebeck_mass_in_electron_masses": {"300 K": [1.1, 1.1, 1.2, 2.5], "600 K": [1.6, 1.6, 1.7, 2.6], "900 K": [2.1, 2.1, 2.2, 2.6]}, "highest_power_factor_over_relaxation_time_1e10_W_per_m_K2_s": {"300 K": 8.2, "600 K": 25, "900 K": 39}, "doping_at_that_power_factor_per_cm3": {"300 K": 1e+21, "600 K": 1e+21, "900 K": 1e+21}, "seebeck_coefficient_at_that_power_factor_microvolt_per_K": {"300 K": 74, "600 K": 134, "900 K": 177}, "with_a_coefficient_of_at_least_100_microvolt_per_K": {"highest_power_factor_over_relaxation_time_1e10_W_per_m_K2_s": {"300 K": 4.9}, "doping_at_that_power_factor_per_cm3": {"300 K": 2e+20}, "seebeck_coefficient_at_that_power_factor_microvolt_per_K": {"300 K": 100}}, "gap_of_these_bands_eV": 0.98}, "ground_state": {"method": "r²SCAN", "program": "dft", "energy_above_hull_meV_per_atom": 22, "magnetic_order": "none"}, "notes_on_the_results": {"notes": ["The undoped crystal's own electrons and holes change the coefficient by 10 μV/K or more up to 10¹⁹ per cm³ at 900 K, and the second set's often at heavier doping and lower temperature too. Those values hang on the gap, and on giving electrons and holes the same relaxation time. r²SCAN usually makes a gap too narrow. HSE06 gives these bands a gap of 1.75 eV.", "The bands have a gap of 0.98 eV, against a gap of 0.98 eV without spin–orbit coupling.", "Within 0.3 eV of their top, the valence bands have maxima at Γ (one valley), at Γ (one valley, 0.14 eV lower) and at a point near k = (0, 0.67, 0) (2 valleys, 0.25 eV lower). Here k is in the reciprocal axes of the conventional cell. Valleys with a barrier of under 15 meV between them count as one.", "The undoped values hang on the gap, and the coefficient above all on the assumption that electrons and holes have the same relaxation time. At 600 K they hold only for a perfect crystal, since a real one's defects can outnumber so few carriers. At 300 K the gap is too wide for the sums to give them.", "The highest power factor is sought among the dopings of 10¹⁷ to 10²¹ per cm³ that give the coefficient the carriers' own sign, and leave the Fermi level within 0.5 eV of the gap. At 300, 600 and 900 K it is still rising at one of those limits. At 300 K its coefficient is under 100 μV/K in size, so the carriers' own conduction of heat would leave a poor thermoelectric.", "The remaining notes are on the crystal's structure and ground state.", "Another structure of this formula, one from the Materials Project in space group Cc too but with its atoms arranged differently, lies 16 meV per atom below the crystal."]}, "run_times": {"this_property": ["r²SCAN+SOC single point with band energies, 3 runs (12 atoms, 100 k-points): from 18 s (bands at 58 k-points) to 83 s (bands at 193 k-points) on 16 vCPUs, summing to 2.5 min.", "BoltzTraP2, band interpolation and Boltzmann transport (12 atoms, 16 bands, 473 irreducible k-points): 13 s on 4 vCPUs (AMD EPYC).", "BoltzTraP2, band interpolation and search for valleys (12 atoms, 16 bands, 473 irreducible k-points): 7 s on 4 vCPUs (AMD EPYC).", "Together these used 42 vCPU-minutes."]}}